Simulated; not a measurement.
{"formula": "C4H12Cl4S2Zr", "space_group": "Cc", "property": "effective masses", "method": {"name": "r²SCAN+rVV10 without spin–orbit coupling or phonons, as the bare bands' conductivity masses, averaged over each edge's carriers at 300 K", "program": "The DFT code and BoltzTraP2 26.3.1"}, "notes": ["A carrier's mass is the harmonic mean over directions.", "The distance to the next band is the least at one k-point, among the states within 0.1 eV of the edge.", "A density-of-states mass gives the effective density of states at 300 K, and can lie under the conductivity mass where a band isn't parabolic.", "Values are capped at 50 mₑ. A heavier mass is only rough, and the interpolation's noise can make it far too light.", "The remaining notes are on the crystal's structure and ground state.", "In a crystal of molecules, the gap in r²SCAN+rVV10 was typically 35 to 45% narrower than by G₀W₀ in our tests."], "structure": {"cell": {"a": 6.327, "b": 25.564, "c": 8.367, "beta": 107.01}, "sites": [["Zr", "4a", 0.003, 0.1075, 0.0025], ["C", "4a", 0.0061, 0.2522, 0.0778], ["C", "4a", 0.0046, 0.4405, 0.173], ["C", "4a", 0.2085, 0.2985, 0.705], ["C", "4a", 0.3411, 0.4128, 0.0447], ["H", "4a", 0.1416, 0.2388, 0.1831], ["H", "4a", 0.0901, 0.477, 0.2183], ["H", "4a", 0.1471, 0.2597, 0.7214], ["H", "4a", 0.0772, 0.3273, 0.6869], ["H", "4a", 0.0654, 0.26, -0.0294], ["H", "4a", 0.2237, 0.4128, 0.92], ["H", "4a", 0.3477, 0.3089, 0.8123], ["H", "4a", 0.4096, 0.056, 0.5421], ["H", "4a", 0.4782, 0.3867, 1.0483], ["H", "4a", 0.4328, 0.2124, 0.6112], ["H", "4a", 0.4026, 0.4521, 0.0808], ["H", "4a", 0.3968, 0.0703, 0.7477], ["S", "4a", 0.2009, 0.3883, 0.1888], ["S", "4a", 0.2942, 0.2972, 0.5179], ["Cl", "4a", 0.1191, 0.0253, 0.926], ["Cl", "4a", 0.2016, 0.1622, 0.8553], ["Cl", "4a", 0.1934, 0.425, 0.5832], ["Cl", "4a", 0.2363, 0.1264, 0.2797]], "relaxed_in": "r²SCAN+rVV10", "starting_structure": "a measured one from the Crystallography Open Database"}, "values": {"electron_mass_mₑ": 18, "electron_masses_by_direction_mₑ": {"along [101]": 7.2, "at 16° from [10−1]": 43, "along b": "over 50"}, "electron_density_of_states_mass_mₑ": 13, "effective_density_of_conduction_states_at_300_K_per_cm3": 1.2e+21, "conduction_bottom_at": "Γ", "distance_to_the_next_conduction_band_eV": 0.0, "hole_mass_mₑ": 8.6, "hole_masses_by_direction_mₑ": {"at 2° from [101]": 5.2, "along b": 10, "at 19° from [10−1]": 18}, "hole_density_of_states_mass_mₑ": 10, "effective_density_of_valence_states_at_300_K_per_cm3": 8.4e+20, "valence_top_at": "Γ", "distance_to_the_next_valence_band_eV": 0.0}, "ground_state": {"method": "r²SCAN+rVV10", "program": "dft", "energy_above_hull_meV_per_atom": 10, "magnetic_order": "none"}, "notes_on_the_results": {"notes": ["Electrons, whose edge lies at Γ: 7.23 mₑ along [101], 42.6 at 16° from [10−1] and 150 along b, with a harmonic mean of 17.8. Their density-of-states mass, with all bands and valleys, is 13.2 mₑ. At the edge's own wavevector, the next band lies 0.11 eV higher. Among the states within 0.1 eV of the edge, that vertical distance falls to zero."], "on_the_method": {"known_error": "We have no test on crystals of molecules or on bands as narrow as its electrons' and holes', whose masses depend strongly on the functional, and whose real carriers often hop as small polarons."}}, "run_times": {"this_property": ["r²SCAN+rVV10 single point with band energies, 5 runs (46 atoms, 15 k-points): from 22 s (bands at 33 k-points) to 2.8 min (bands at 320 k-points) on 16 vCPUs, summing to 8.1 min.", "BoltzTraP2, band interpolation and Boltzmann transport (46 atoms, 10 bands, 322 irreducible k-points): 4 s on 4 vCPUs (Intel Xeon).", "Together these used 2.2 vCPU-hours."]}}